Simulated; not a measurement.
{"property": "capture of carriers at a defect's level", "host": "α-quartz SiO₂", "formula": "SiO2", "space_group": "P3_221", "defect": "Nb on a site of Si", "symbol": "Nb_Si", "level": "(+1/0)", "series": ["Capture at the levels of Nb_Si in α-quartz SiO₂", "Capture at the (+1/0) level of Nb_Si in α-quartz SiO₂, alone and with a neighbouring defect", "Capture at the (+1/0) level of defects on a site of Si in α-quartz SiO₂", "Capture at the (+1/0) level of Nb on a cation's site, in several hosts"], "method": "Every value is calculated by DFT, and not measured, in our plane-wave PAW DFT code. Each is under its method's name: the screened hybrid HSE06; DD-r²SCAN, which is r²SCAN with a share of 1/ε∞ = 0.417 of unscreened exact exchange; the middle-range hybrid HISS; or plain r²SCAN, whose gap is too narrow. The cell has 144 sites, on r²SCAN's lattice, with one mean-value k-point and smooth cutoffs centred on 510 eV (HSE06 and HISS) and 540 eV (DD-r²SCAN and r²SCAN). Each charge's start came from a search of many sites, shapes and spins in r²SCAN and HSE06. HSE06 relaxed those starts. To find two states that a downhill path joins, one charge's structure is then given the other charge and relaxed. Each method relaxed both states at those spins, and followed each along the line through the minima, with closed shells kept unpolarised. Lower electronic states were searched for at both minima's structures, and not at the other points. The points take a looser SCF tolerance than the default, which moved a test's energy by under 0.2 meV. Where the carrier leaves its orbital on the defect, the difference of the two curves is extended as a straight line. Levels have Kumagai and Oba's correction (Phys. Rev. B 89, 195205), and count from that method's own band edges. The ions beyond the cell are added, as a second vibration that a point charge displaces, to the relaxation energies, Huang–Rhys factors, light, barriers and cross-sections. Cross-sections follow Alkauskas, Yan and Van de Walle (Phys. Rev. B 90, 075202), on each method's anharmonic curves. All take HSE06's electron–phonon coupling with the bands within 26 meV of the edge, uncorrected for the cell's charge, and a point charge's Sommerfeld factor at HSE06's harmonic mean mass. That analysis is by our own code. There is no spin–orbit coupling, dispersion term, vibrational entropy or narrowing of the gap by vibrations.", "lab_check": {"result": "This kind missed most of the marks that were set before it was compared with measurements. Only its levels passed. The figures are HSE06's, mostly for Si, Ge and GaN, and no gate oxide or silicon nitride was checked.", "levels": "Passed in HSE06 and DD-r²SCAN, and missed in the other two. 55 of 57 were found, and missed by 0.13 eV on average (10% of the gap), and by up to 0.67. DD-r²SCAN's missed by 0.13, HISS's by 0.18 and r²SCAN's by 0.28. Differences within a host missed by 0.14 eV, which is 90% of their mean size, though those over 0.2 eV had the right sign in 93% of pairs. The only three in oxides (Ga₂O₃ and ZnO) were all about 0.4 eV too shallow (34 to 71% of their depth). HSE06's gaps of GaN and AlN are 8% too narrow, and the other hybrids' 5 to 16% too wide. Oxides' gaps may be further off.", "relaxation_energies": "Missed. 20 were too large by 0.17 eV on average (53% of the measured mean), as an offset and not a factor, and the other hybrids' were larger still. In GaN about 0.07 eV of that comes from how the measured ones are defined. Changes within a host were good to 28%, and those over 0.1 eV had the right sign in 96% of pairs. Ten phonon energies were 37% too low, largely as they leave out the ions beyond the cell.", "light": "Missed. All 16 energies were too low, by 0.45 eV on average (17%; DD-r²SCAN's missed by 12% and HISS's by 11%) and by up to 1.3 in ZnO, though changes over 0.2 eV within a host all had the right sign. Ten widths in GaN were within 11% on average, but their order was unreliable.", "cross_sections": "Missed badly. 30 of 44 got a value. The 16 that release under three times their relaxation energy were off by a median factor of 10, and by up to 10⁵. The other 14 were off by a median factor of about 6,000, and by up to 10¹⁰ or more, nearly all too low, as were all 7 at attractive centres.", "barriers": "Missed. The cross-sections' own had a value for only 11, which missed by 0.02 eV on average, or as much as their size. Of the 16 classical barriers on the curves, 8 were under 0.1 eV, and the rest were 0.12 to 2.3 eV. So a high barrier or a small cross-section here doesn't show that the real capture is slow."}, "known_error": "A random sample, of 69 levels of 25 defects, was repeated in HSE06 in a cell about twice as large, at one k-point. In gaps over 2 eV the levels moved by 0.3% of the gap on average, the relaxation energies by 1.5% of their mean and the barriers by 5% of theirs. In narrower gaps those were 1.3%, 7% and 27%, the last mostly in a few cases. Cross-sections typically moved under twofold, but at worst by over 10⁵ (in Ge). By the later, fuller set of those repeats, about one in nine distances between the minima, and one in seven Huang–Rhys factors, moved by 10% or more. Searching 26 crossings in all coordinates changed their barriers by about 20% of their mean, and lowered 5 by over 0.1 eV. In a small cell, VASP's HSE06 repeated 172 sums of the two relaxation energies to 0.3% of their mean in the wider gaps, and to 0.5% in the narrower. In one more it ended in another electronic state, and was 55% higher. A barrier that rests on an extended curve is rough. Searching 47 defects again, with three times the random moves, found a state that was over 0.1 eV lower at 5 of their 154 stable charges (3%), all in oxides.", "definitions": "Q is the mass-weighted distance along the straight line from the higher charge's minimum (x = 0) to the lower's (x = 1). A charge's relaxation energy is its energy at the other's structure above its own minimum. Its phonon energy is from the cell's curvature along Q about that minimum, and its Huang–Rhys factor counts the phonons in its relaxation. A barrier on the curves is the least classical energy at which the two states meet, with the carrier at its band's edge. Tunnelling or a crossing off the line can make a real activation energy far lower, and a repulsive centre's field adds to it. Marcus's is (released − λ)²/4λ, for the mean relaxation energy λ, where the two are within twofold. A capture is inverted if it releases more than the final charge's relaxation energy. Light's energies are vertical ones, between the level and that band's edge. They're given where they lie in the gap and both charges keep the carrier on the defect, and don't show that it glows. A width is at half height, for a Gaussian. It takes one vibration along the line for all those in the cell, and so is narrower than they would give wherever soft and stiff ones both take part. A cross-section is for direct capture by many phonons alone, into one final structure, and is the coefficient over √(3kT/m), with the density-of-states mass. It leaves out capture through excited or hydrogen-like states, other vibrations, Auger capture and light, so a real one can be far larger. The carrier is taken to be in its band, though many oxides trap holes by themselves. A host's atom between the sites, with an empty site beside it, has sometimes just swung aside by about 1 Å, with its bonds whole. A small v is a vacancy.", "notes_with_values_in_HSE06_unless_they_name_another_method": ["Some of these results are doubtful; see the notes after them."], "band_gap_eV": {"HSE06": 7.82, "DD-r²SCAN": 10.58, "HISS": 8.97, "r²SCAN": 6.61}, "level_above_valence_band_eV": {"HSE06": 4.74, "DD-r²SCAN": 6.17, "HISS": 5.24, "r²SCAN": 3.95}, "distance_between_the_minima_u½Å": {"HSE06": 3.22, "DD-r²SCAN": 3.16, "HISS": 3.08, "r²SCAN": 3.46}, "longest_move_of_an_atom_Å": {"HSE06": 0.33, "DD-r²SCAN": 0.32, "HISS": 0.3, "r²SCAN": 0.37}, "part_of_each_relaxation_energy_from_ions_beyond_the_cell_eV": 0.33, "states": [{"charge": 1, "net_spin_μB": 0, "structure_in_HSE06": "One Nb lies on a 4-fold site of Si, with 4 O at 1.82 Å.", "relaxation_energy_eV": {"HSE06": 1.51, "DD-r²SCAN": 1.6, "HISS": 1.56, "r²SCAN": 1.51}, "phonon_energy_meV": {"HSE06": 31, "DD-r²SCAN": 33, "HISS": 33, "r²SCAN": 29}, "Huang_Rhys_factor": {"HSE06": 41.0, "DD-r²SCAN": 42.0, "HISS": 40.0, "r²SCAN": 44.0}}, {"charge": 0, "net_spin_μB": 1, "structure_in_HSE06": "One Nb lies on a 4-fold site of Si, with 4 O at 1.89 to 1.90 Å.", "relaxation_energy_eV": {"HSE06": 1.39, "DD-r²SCAN": 1.46, "HISS": 1.43, "r²SCAN": 1.41}, "phonon_energy_meV": {"HSE06": 33, "DD-r²SCAN": 34, "HISS": 34, "r²SCAN": 31}, "Huang_Rhys_factor": {"HSE06": 35.0, "DD-r²SCAN": 36.0, "HISS": 35.0, "r²SCAN": 37.0}}], "electron_capture": {"reaction": "Nb_Si(+1) + e⁻ → Nb_Si(0)", "centre": "attractive", "energy_released_eV": {"HSE06": 3.08, "DD-r²SCAN": 4.41, "HISS": 3.73, "r²SCAN": 2.66}, "barrier_rests_on_an_extended_curve_in": "HSE06, DD-r²SCAN, HISS and r²SCAN", "Marcus's_barrier_eV": {"HSE06": 0.46, "DD-r²SCAN": 1.35, "HISS": 0.83, "r²SCAN": 0.25}, "emitted_light_eV": {"HSE06": 1.69, "DD-r²SCAN": 2.95, "HISS": 2.3, "r²SCAN": 1.25}, "absorbed_light_that_frees_the_carrier_eV": {"HSE06": 4.6, "DD-r²SCAN": 6.01, "HISS": 5.29, "r²SCAN": 4.17}, "doubts_on_the_cross_section": "An attractive centre often captures much faster through its hydrogen-like states.", "direct_multiphonon_cross_section_at_300_K_cm²": {"HSE06": 5.2e-17, "DD-r²SCAN": 1.1e-23, "HISS": 6.1e-20, "r²SCAN": 3.8e-15}, "its_range_among_the_hybrids_in_decades": 6.7, "in_HSE06": {"coupling_eV_per_u½Å": 0.039, "coupling_taken_at": "Nb_Si(0)", "Sommerfeld_factor_at_300_K": 25.0, "coefficient_at_300_K_cm³_per_s": 8.6e-10, "cross_section_cm²": {"150 K": 2.3e-17, "450 K": 1.5e-16}, "its_activation_energy_near_300_K_eV": 0.05}}, "hole_capture": {"reaction": "Nb_Si(0) + h⁺ → Nb_Si(+1)", "centre": "neutral", "energy_released_eV": {"HSE06": 4.74, "DD-r²SCAN": 6.17, "HISS": 5.24, "r²SCAN": 3.95}, "barrier_on_the_curves_eV": {"DD-r²SCAN": "over 2.5", "HISS": "over 2.5"}, "Marcus's_barrier_eV": {"HSE06": 1.86, "DD-r²SCAN": "over 2.5", "HISS": 2.35, "r²SCAN": 1.06}, "emitted_light_eV": {"HSE06": 3.23, "DD-r²SCAN": 4.57, "HISS": 3.68, "r²SCAN": 2.44}, "its_width_at_0_K_eV": {"HSE06": 0.65, "DD-r²SCAN": 0.67, "HISS": 0.67, "r²SCAN": 0.63}, "absorbed_light_that_frees_the_carrier_eV": {"HSE06": 6.13, "DD-r²SCAN": 7.63, "HISS": 6.68, "r²SCAN": 5.36}, "doubts_on_the_cross_section": "In HSE06 the capture releases over three times its relaxation energy, where one vibration gives far too little, and other routes usually take over. The coupling along the line is very weak, as it is where symmetry forbids it, so other vibrations, or a band just past the edge, may carry the capture.", "direct_multiphonon_cross_section_at_300_K_cm²": {"HSE06": "under 1e-24", "DD-r²SCAN": "under 1e-24", "HISS": "under 1e-24", "r²SCAN": "under 1e-24"}, "in_HSE06": {"coupling_eV_per_u½Å": 0.0039, "coupling_taken_at": "Nb_Si(0)", "Sommerfeld_factor_at_300_K": 1.0}}, "agreement_between_methods": {"the_level_lies": {"in the gap's upper half": "HSE06, DD-r²SCAN, HISS and r²SCAN"}, "the_lower_barrier_on_the_curves_is": {"the electron's": "HSE06, DD-r²SCAN, HISS and r²SCAN"}, "the_electron's_capture_is": {"inverted": "HSE06, DD-r²SCAN, HISS and r²SCAN"}, "the_hole's_capture_is": {"inverted": "HSE06, DD-r²SCAN, HISS and r²SCAN"}, "range_of_λ_among_the_hybrids_as_percent_of_its_mean": 5}, "atoms_in_HSE06": {"orbital_that_takes_the_carrier": "By Löwdin's projections at x = 0.5 and one k-point, which can make like atoms differ, it has 76% on Nb1 (mostly d), 6% on O2 (mostly p) and 6% on O1 (mostly p), and 0% on the half of the atoms that is furthest from the defect.", "bonds_and_near_distances_that_change_most_Å_from_+1_to_0": ["O4–Nb1 1.822 → 1.902", "O3–Nb1 1.822 → 1.900", "O2–Nb1 1.818 → 1.893", "O1–Nb1 1.817 → 1.892", "Si1–O2 1.656 → 1.608", "Si2–O1 1.655 → 1.607"], "columns": "atom | place at x = 0, in Å from the defect's middle | move to x = 1, in Å | moments at x = 0 and 1, in μB | Bader charges likewise", "nearest_atoms": ["Nb1 | 0.00 0.00 0.00 | 0.01 0.00 0.01 | 0.00 0.78 | 2.92 2.52", "O1 | -1.01 1.31 0.75 | -0.16 -0.19 0.22 | 0.00 0.04 | -1.36 -1.45", "O2 | -1.04 -1.30 -0.74 | -0.16 0.18 -0.18 | 0.00 0.05 | -1.36 -1.45", "O3 | 1.08 0.69 -1.29 | 0.12 -0.13 -0.07 | 0.00 0.04 | -1.36 -1.45", "O4 | 1.09 -0.70 1.28 | 0.15 0.14 0.06 | 0.00 0.04 | -1.36 -1.45", "Si1 | -0.95 -2.45 -1.92 | -0.04 0.10 -0.01 | 0.00 0.01 | 3.34 3.34", "Si2 | -0.94 2.47 1.93 | -0.03 -0.09 0.02 | 0.00 0.01 | 3.34 3.34"]}, "curves_in_HSE06": {"columns": "x | Q in u½Å | the cell's energy in eV above its own minimum, of Nb_Si(+1) | of Nb_Si(0). Brackets mark a point that the curve leaves out, as one charge's electrons are changing their state there or before it, and a dash one that wasn't obtained.", "points": ["-1.44 | -4.64 | 2.617 | (4.821)", "-1.07 | -3.45 | 1.410 | (3.433)", "-0.71 | -2.27 | 0.605 | (2.371)", "-0.34 | -1.10 | 0.141 | (1.577)", "0.00 | 0.00 | 0.000 | (1.061)", "0.25 | 0.80 | 0.073 | 0.672", "0.50 | 1.61 | 0.294 | 0.311", "0.75 | 2.41 | 0.663 | 0.080", "1.00 | 3.22 | 1.180 | 0.000", "1.66 | 5.35 | 3.276 | 0.606", "2.00 | 6.44 | 4.746 | 1.403", "2.36 | 7.59 | 6.569 | 2.601"]}, "host_crystal": {"primitive_cell_Å": ["4.9192 0.0000 0.0000", "-2.4596 4.2602 0.0000", "0.0000 0.0000 5.4160"], "supercell_matrix": [[-2, 1, 0], [-2, -3, 0], [2, 1, 2]], "nearest_image_Å": 13, "means_over_directions_in_r²SCAN": {"optical_permittivity": 2.4, "static_permittivity": 4.5, "mean_longitudinal_optical_phonon_meV": 124}, "masses_of_one_band_and_valley_in_HSE06": {"electron": {"density_of_states": 0.49, "harmonic_mean": 0.49}, "hole": {"density_of_states": 4.2, "harmonic_mean": 3.0}}}, "notes_on_the_results": {"notes_with_values_in_HSE06_unless_they_name_another_method": ["In HSE06, DD-r²SCAN, HISS and r²SCAN the carrier changes its orbital on the defect between the minima. The curves keep to one orbital, so barriers beyond that change are less sure.", "A level that involves a strongly relaxed state can depend on the cell. "]}, "run_times": ["HSE06 relaxation and search for lower electronic states in our DFT code, 3 runs (144 atoms): 16 to 24 s each on one H200.", "HSE06 in our DFT code: both charges' relaxations, the points of both curves, and the searches for lower electronic states (144 atoms): 133 s on one H200.", "HSE06 relaxation of the perfect supercell, and band edges in the primitive cell, in our DFT code (144 atoms): 15 s on one H200.", "HSE06 electron–phonon couplings with the band edges in our DFT code (144 atoms): 107 s on one H200.", "DD-r²SCAN in our DFT code: both charges' relaxations, the points of both curves, and the searches for lower electronic states (144 atoms): 226 s on one H200.", "DD-r²SCAN relaxation of the perfect supercell, and band edges in the primitive cell, in our DFT code (144 atoms): 14 s on one H200.", "HISS in our DFT code: both charges' relaxations, the points of both curves, and the searches for lower electronic states (144 atoms): 183 s on one H200.", "HISS relaxation of the perfect supercell, and band edges in the primitive cell, in our DFT code (144 atoms): 24 s on one H200.", "r²SCAN in our DFT code: both charges' relaxations, the points of both curves, and the searches for lower electronic states (144 atoms): 610 s on 32 vCPUs (Intel Xeon).", "r²SCAN relaxation of the perfect supercell, and band edges in the primitive cell, in our DFT code (144 atoms): 10 s on 32 vCPUs (AMD EPYC)."]}